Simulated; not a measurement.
{"film": "Mo", "face": "Mo(110)", "precursor": "Mo(CH2CHCH2)Cp(CO)2", "co_reactants": ["H2O"], "abbreviations": {"CpH": "cyclopentadiene, C5H6", "Cp": "cyclopentadienyl, C5H5"}, "about": "A calculated cycle of thermal atomic layer deposition (ALD), in growth on one face of the film itself, so it says nothing of nucleation on another material. Its values are calculated, and use a measurement only where they say so. The precursor and the process may never have been tried, and volatility wasn't calculated. * marks an adsorbed species, (g) a gas and (s) a solid. Formulas show which atoms are joined, and no multiple bonds.", "caveat": "In rev-vdW-DF2's tests of this slab with Cl, CO and an adatom, a finer k-mesh than the energies' moved an energy of adsorption by up to 0.03 eV (1.5%), a wider cell (where the site was the same) by 0.02 eV (0.8%), and more held layers by 0.02 eV (0.9%), where the percentages are of those energies' mean size. ", "series": ["Thermal ALD on Mo(110) with H2O, in which the metal's precursor changes", "Thermal ALD on Mo(110) from Mo(CH2CHCH2)Cp(CO)2, in which the co-reactant changes", "Thermal ALD from Mo(CH2CHCH2)Cp(CO)2 and H2O, in which the film or its face changes"], "conditions": "Mo(CH2CHCH2)Cp(CO)2 at 10 Pa for 2 s, then H2O at 100 Pa for 10 s, each followed by 5 s in vacuum.", "method": {"slab": "The slab was cut from the crystal at rev-vdW-DF2's lattice (a = 3.149 Å), and is 6.7 Å thick, with its lowest 50% of atoms held.", "dft": "Plane-wave PAW DFT in our DFT code. Each adsorbed fragment and each step was calculated alone on a slab about 11 to 14 Å wide. Learned potentials proposed poses and paths, and rev-vdW-DF2 gave the structures and the adsorbates' harmonic vibrations. r²SCAN+rVV10, optB88-vdW and RPBE are single points on those. optB88-vdW is close kin to rev-vdW-DF2, so their agreement shows little. RPBE has no dispersion, and can leave a molecule unbound on those structures, which acts as a false barrier to its landing, so its kinetics means little for bulky precursors.", "network": "The steps were listed by rule: the loss of each ligand, the scissions of small fragments, chosen transfers of H and of ligands, and the ways to volatile products. A step outside that list may be faster. A metal complex or silane that any of our cycles doses is taken only in the pose in which it lands, even where a step makes it on the face. Some have a form that is lower by 0.2 to about 2 eV, so such a step can be far too slow. A larger ligand breaks down only by the one or two routes that a rough search with the learned potential PET-MAD found easiest, and takes H in one order. That choice matters: for one Ru precursor, adding other cycles' carbon fragments cut the growth 7 to 600 times, and the precursor's own deposition thousands of times.", "rates": "Harmonic transition-state theory, on the adsorbates' own modes less a saddle's lowest, with those under 50 cm⁻¹ raised to that, and ideal gases with their full entropy. There's no tunnelling, and equivalent paths count once. Diffusion and a molecule's landing in its adsorbed state are assumed to have no barrier. An atom joins or leaves a solid, with no barrier, as a bare adatom. On a flat face a lone one usually lies well above the solid, so the last ligand may leave more easily at a real step or island. A metal atom can also do so with one of the face's O, as at a kink, and in a further run with one halogen. Either can give etching, which may or may not be real. Where DFT's layers of a compound film's own elements, or of Al or Zn, gather into islands, atoms also pass straight between those and the solids, which can speed etching as well as growth, though a step's values are a lone adatom's. Other atoms first have to leave theirs.", "simulation": "Our own mean-field rate equations, with 15 sites a nm² and nothing fitted to measurements, ran from the clean face for up to 100 cycles. Residues can go on building up for thousands, so even a growth that isn't marked as still changing may later fall, or stop. By-products never return, one with a metal, Si or B but no C or H leaves no faster than its vapour pressure in that functional allows (where it isn't also a reactant, and the calculated solids and 100 Pa of O2 can make it up; RPBE's is often many powers of ten above the others', and can give false etching), and the face keeps its structure. In a cycle, residues stay on top and block the face, and a solid that their chemical potentials favour is only noted. The precursor was also run by itself, on the steps that all its cycles on this face share, and once more with its metal's carbides, nitrides, oxides and phosphides free to grow and one atomic layer of the film within reach. Any carbon of its own can also become graphite, with no barrier, in a third such run, and in no other. In those three its own O, and its N except on a nitride, are crowded as its other fragments are. No other solid has a surface of its own, so the model can miss the growth of an oxide that ends a real window. The cycles ended sooner only where they repeated exactly, or were very slow to integrate. Any others are marked as still changing if their deposit varied by over 5% plus 0.005 atoms a nm² in the last 30, unless they swing. A swing's mean can depend on the time steps. Bare foreign adatoms that are under 1e-20 a site name no solid, unless the face also holds islands of them, or bare carbon chains.", "crowding": "A fragment's binding weakens as in DFT's layers of it, or of one with the same two or more atoms other than H, and steeply beyond the densest, which a small cell can make too sharp for a large ligand. Any other, and NH3, is raised by the layer's spreading pressure times its van der Waals footprint, and if it's volatile by at most its binding. Any attraction in DFT's layers is left out, unless single atoms gather into islands. A gas with a calculated vapour pressure counts as volatile above 1e-4 Pa, a sharp switch that can itself start or stop the growth. Only this cycle's own layers lend their curves, so another cycle on this face may crowd the same fragment differently. A molecule that may lie on top of the layer takes almost no room, so one that evaporates slowly can pile up past a layer. A metal complex's saddle is raised as its reactants are, and any other by the mean of its two sides. There are no hydrogen bonds between unlike species, so NH3 and H2O are hindered too much. In 5678 of our rev-vdW-DF2 calculations of a fragment or a saddle in a layer of another, made after this rule was chosen, the mean rise was 0.52 eV, and 0.80 eV by this rule, whose mean error was 0.50 eV (77% of the rises' mean size). 40% of those layers were of O, CO, Cl or F, and 75% on pure metals. A full layer can jam, since a step's products need their whole size in it, which can give a false lack of growth. Growth can be very sensitive to those sizes: making one residue 7% smaller cut one cycle's a hundredfold, and giving fragments that differ only in H their own sizes, in place of one, moved some onsets by over 200 K, in several functionals alike. The model also assumes that H crowds only H, that bare metal atoms crowd only each other, that a co-reactant's own O, N, halogen, Si, B, Al or Zn species crowd only each other (but for O beside a halide or oxide precursor), and that all the rest crowd each other. In DFT's layers those groups do crowd each other. The assumption stands in for a real layer's defects and for reactions on top of it, so the groups' amounts can add up to more than a real face holds. One further run has a single group. Where a layer was calculated in two cells, and its lone fragment binds more strongly in the wider one than in the narrower, that gain is left out, as is any smaller repulsion."}, "checks_against_measurements": ["This model missed our pass mark against published processes (70% of each outcome right, and temperatures within 50 K, better than guessing their median and 75% in order). So did an earlier version, whose cases guided its changes. It ran at its own doses, on flat faces, and is fitted to no case, but wasn't built blind to any. Growth counted, self-limited or not, at any temperature that the paper tried, unless one foreign solid stayed favoured. The figures are rev-vdW-DF2's. Its new cases are too few for a pass. Of 6 processes that grew the metal, it grew it in 3, but all of those are just old cases with one more dose. In 6 that grew an oxide or a nitride, it grew no metal, but nothing else either. For 7 precursors, its temperatures of decomposition were a mean 219 K from the published ones (42% of the absolute temperature; +162 K with its sign), or 120 K (23%; +40 K) if their carbon can become graphite, against 85 K for guessing their median. Many of the published ones are only upper bounds, and one is disputed. On the old cases, which are no test of the changes, it grew the metal in 19 of the 24 that did (RPBE in 4, and rev-vdW-DF2 in 2 if every adsorbate crowds every other), and wrongly in 3 of the 11 that didn't. It was off by 78 K (16%; +58 K) in 18 lowest reported temperatures of growth, against 47 K for guessing, and by 267 K (50%; +255 K) in 8 of decomposition, or 126 K (24%; +37 K) with graphite, against 86 K. Temperatures outside 50 to 650 °C count as those ends, and without graphite 9 of the 15 precursors didn't decompose below 650 °C. Most of the processes that grew the metal burn the ligands of Ru, Rh or Ir, and none confirms the model's growth from a chloride, or of a silicide or an aluminide.", "Against the tabulated enthalpies of 26 whole reactions of 12 precursors (halides, carbonyls and RuO₄), for each molecule of precursor, the mean absolute error was 1.57 eV (47% of the mean size) in rev-vdW-DF2, 1.59 (47%) in r²SCAN+rVV10, 1.94 (57%) in optB88-vdW and 1.76 (52%) in RPBE. Every one was too far uphill in every method, so the methods' spread doesn't show this error. VASP repeated three of them in all but RPBE, and was a further 0.05 to 0.36 eV uphill (2% to 13% of the error). In rev-vdW-DF2, 93 differences between them of over 0.3 eV (5.1 on average) were 15% off, and 95% had the right sign. So rev-vdW-DF2 missed our pass mark (0.5 eV and 15%). For 3 that burn two precursors' ligands, the mean absolute error was 5.53 eV (8.9% of the mean size) in rev-vdW-DF2, 4.46 (7.1%) in r²SCAN+rVV10, 5.67 (9.1%) in optB88-vdW and 4.88 (7.8%) in RPBE. So rev-vdW-DF2 missed our pass mark (the same).", "Against 15 barriers of small molecules on Ru, Rh, Ir and NiAl, derived from measurements (three are those of functionals that match molecular beams, one of them RPBE), the mean absolute error was 0.41 eV (46% of the mean size) in rev-vdW-DF2, 0.50 (55%) in r²SCAN+rVV10, 0.35 (39%) in optB88-vdW and 0.16 (18%) in RPBE. On average rev-vdW-DF2 put the 7 from the gas 0.56 eV (77%) too low, the 5 splittings on the surface 0.29 eV (31%) too low and the 3 recombinations 0.28 eV (22%) too high. In rev-vdW-DF2, 29 differences between them of over 0.2 eV (0.87 on average) were 58% off, and 86% had the right sign. So rev-vdW-DF2 missed our pass mark (0.2 eV and 25%, with differences under 50% off and 85% right in sign). RPBE met it. Trends between faces are barely tested. No measured case had a halogen, a precursor or a large ligand, or was on Mo or a silicide.", "Against 9 binding energies of H, O and small molecules on Ru, Rh and Ir, derived from measurements, the mean absolute error was 0.33 eV (29% of the mean size) in rev-vdW-DF2, 0.49 (43%) in r²SCAN+rVV10, 0.33 (29%) in optB88-vdW and 0.29 (25%) in RPBE. In rev-vdW-DF2, all of them were too strong. RPBE's error is mostly that of NH₃ and two alkanes, which it binds too weakly or not at all. In rev-vdW-DF2, 7 differences between them of over 0.2 eV (0.61 on average) were 25% off, and 100% had the right sign. So rev-vdW-DF2 missed our pass mark (0.2 eV and 25%, with differences under 50% off and 85% right in sign). Trends between faces are barely tested. No measured case had a halogen, a precursor or a large ligand, or was on Mo or a compound."], "this_network": {"fragments": 78, "steps": {"with a saddle": 114, "with no saddle on their lowest proposed path": 1, "with an estimated top": 5}, "layers": 13}, "how_steps_are_given": "Each functional's list is the reaction energy and the barrier (electronic, in eV), and log10 of the rate constant per second at 200, 300 and 400 °C. All are for the bare face, and count from reactants that lie apart, so crowding changes them. A rate is the constant times each reactant's coverage, and a landing's is for one site at its dose's pressure. The bonds and the prefactor are rev-vdW-DF2's, and the prefactor goes with the electronic barrier at 300 °C. The lists of fastest steps rank only scissions, chosen transfers and desorption, and not additions or most other reverse steps, which may be faster.", "cycle": {"simulation": "rev-vdW-DF2's at 375 °C", "outcome": "self-limited growth, with solid MoC favoured", "its last cycle's balance for each Mo atom, to two figures, without traces but with side reactions, which an endless supply of gas can make huge": "Mo(CH2CHCH2)Cp(CO)2(g) + 8.6 H2O(g) → Mo(s) + 0.55 CO2(g) + 9.4 CO(g) + 14 H2(g)", "route": "One closed route along that cycle's net flows, for one unit of Mo. Others run beside it, so its net reaction needn't be the balance.", "net": {"reaction": "Mo(CH2CHCH2)Cp(CO)2(g) + 8 H2O(g) → Mo(s) + 10 CO(g) + 13 H2(g)", "electronic energy, and free energy at 200, 300 and 400 °C with each gas at 1 bar, in eV": {"rev-vdW-DF2": [15.02, 3.24, 1.38, -0.5], "r²SCAN+rVV10": [16.6, 4.82, 2.96, 1.08], "optB88-vdW": [14.1, 2.31, 0.46, -1.42], "RPBE": [13.47, 1.68, -0.17, -2.05]}, "agreement": "The functionals disagree on the sign at 300 °C, where they differ by up to 3.13 eV, or 252% of its mean size.", "by_other_methods": {"about": "Enthalpy at 298 K, partly from measurement. The gases and the solid's free atoms are in each method, in Gaussians, with rev-vdW-DF2's vibrations. The atoms condense by their elements' measured enthalpies of sublimation (CRC Handbook, 2000), and a compound forms from its elements in rev-vdW-DF2. It has no spin–orbit coupling, whose lowering of a heavy atom would put deposition further downhill. No rate or simulation uses it. Against the tabulated enthalpies of 12 reductions of gaseous halides and oxides by H₂, the mean absolute error was 0.46 eV (20% of the mean size) in ωB97M-V, 0.55 (23%) in ωB97M(2) and 0.35 (15%) in CCSD(T). So ωB97M-V missed our pass mark (0.5 eV and 15%). On the 26 reactions by which the slabs' methods were checked, the mean absolute error was 0.72 eV (21% of the mean size) in ωB97M-V, 0.85 (25%) in ωB97M(2) and 0.32 (9.4%) in CCSD(T). On the 3 that burn ligands, the mean absolute error was 1.68 eV (2.7% of the mean size) in ωB97M-V, 1.68 (2.7%) in ωB97M(2) and 0.32 (2.1%) in CCSD(T) (on the 1 that gave a value). No scored case had Rh or Ir.", "enthalpy_at_25_°C_eV": {"CCSD(T)": 9.94, "ωB97M-V": 9.94, "ωB97M(2)": 10.4}}}, "doses": [{"dose": "Mo(CH2CHCH2)Cp(CO)2", "sum": "Mo(CH2CHCH2)Cp(CO)2(g) → MoCp(CO)2* + 5/2 H2(g) + 3/2 C2*", "steps": [{"step": "Mo(CH2CHCH2)Cp(CO)2(g) → Mo(CH2CHCH2)Cp(CO)2*", "rev-vdW-DF2": [-5.17, 0.0, 3.7, 3.7, 3.6], "r²SCAN+rVV10": [-5.74, 0.0, 3.7, 3.7, 3.6], "optB88-vdW": [-4.85, 0.0, 3.7, 3.7, 3.6], "RPBE": [-2.33, 0.0, 3.7, 3.7, 3.6]}, {"step": "Mo(CH2CHCH2)Cp(CO)2* → MoCp(CO)2* + CH2CHCH2*", "note": "Its top isn't a converged saddle, but is held where a learned potential's was.", "rev-vdW-DF2": [-1.34, 0.14, 11.3, 11.6, 11.8], "r²SCAN+rVV10": [-1.46, 0.15, 11.2, 11.5, 11.7], "optB88-vdW": [-1.33, 0.1, 11.7, 11.9, 12.1], "RPBE": [-1.49, 0.12, 11.5, 11.7, 11.9], "log10_prefactor": 12.8}, {"step": "CH2CHCH2* → CH2CHCH* + H*", "rev-vdW-DF2": [-0.37, 0.53, 9.2, 10.0, 10.6], "r²SCAN+rVV10": [-0.41, 0.58, 8.7, 9.6, 10.3], "optB88-vdW": [-0.37, 0.54, 9.1, 9.9, 10.5], "RPBE": [-0.35, 0.57, 8.9, 9.7, 10.4], "bonds_at_the_saddle": "C–H 1.76 Å", "log10_prefactor": 14.7}, {"step": "CH2CHCH* → CHCHCH* + H*", "rev-vdW-DF2": [-0.43, 0.39, 10.3, 10.8, 11.2], "r²SCAN+rVV10": [-0.51, 0.4, 10.2, 10.7, 11.1], "optB88-vdW": [-0.37, 0.41, 10.0, 10.6, 11.0], "RPBE": [-0.35, 0.4, 10.1, 10.7, 11.1], "bonds_at_the_saddle": "C–H 1.53 Å", "log10_prefactor": 14.2}, {"step": "CHCHCH* → C2H2* + CH*", "rev-vdW-DF2": [-1.16, 0.17, 11.2, 11.5, 11.7], "r²SCAN+rVV10": [-1.32, 0.15, 11.5, 11.8, 11.9], "optB88-vdW": [-1.18, 0.18, 11.1, 11.5, 11.7], "RPBE": [-1.22, 0.16, 11.4, 11.6, 11.9], "bonds_at_the_saddle": "C–C 1.84 Å", "log10_prefactor": 13.1}, {"step": "C2H2* → CHC* + H*", "rev-vdW-DF2": [-0.03, 1.07, 3.5, 5.3, 6.5], "r²SCAN+rVV10": [-0.08, 1.12, 3.0, 4.8, 6.1], "optB88-vdW": [-0.01, 1.1, 3.2, 5.0, 6.3], "RPBE": [0.01, 1.12, 3.0, 4.9, 6.2], "bonds_at_the_saddle": "C–H 1.69 Å", "log10_prefactor": 14.7}, {"step": "CHC* → C2* + H*", "rev-vdW-DF2": [-0.15, 1.0, 3.8, 5.5, 6.6], "r²SCAN+rVV10": [-0.21, 1.02, 3.6, 5.3, 6.5], "optB88-vdW": [-0.14, 1.05, 3.3, 5.1, 6.3], "RPBE": [-0.1, 1.05, 3.3, 5.0, 6.3], "bonds_at_the_saddle": "C–H 1.39 Å", "log10_prefactor": 14.3}, {"step": "CH* → C* + H*", "rev-vdW-DF2": [-0.01, 1.11, 2.3, 4.2, 5.5], "r²SCAN+rVV10": [-0.03, 1.18, 1.5, 3.5, 4.9], "optB88-vdW": [0.04, 1.17, 1.6, 3.6, 5.0], "RPBE": [0.16, 1.24, 0.9, 3.0, 4.5], "bonds_at_the_saddle": "C–H 1.53 Å", "log10_prefactor": 13.9}, {"step": "2 C* → C2*", "times": "1/2", "rev-vdW-DF2": [-0.13, 1.65, -4.3, -1.3, 0.9], "r²SCAN+rVV10": [-0.1, 1.72, -5.0, -1.9, 0.4], "optB88-vdW": [-0.21, 1.57, -3.5, -0.6, 1.4], "RPBE": [-0.35, 1.39, -1.5, 1.1, 2.8], "bonds_at_the_saddle": "C–C 2.06 Å", "log10_prefactor": 13.2}, {"step": "2 H* → H2*, with no saddle by assumption", "times": "5/2", "note": "Many starts of H2* fell apart as they relaxed on the learned potential PET-MAD, so the simulation lets it split and rejoin with no saddle, beside any path that has one. DFT didn't test that.", "reaction_energy_eV": {"rev-vdW-DF2": 1.01, "r²SCAN+rVV10": 1.13, "optB88-vdW": 0.99, "RPBE": 0.95}}, {"step": "H2* → H2(g)", "times": "5/2", "rev-vdW-DF2": [0.4, 0.4, 10.5, 11.1, 11.6], "r²SCAN+rVV10": [0.49, 0.49, 9.5, 10.3, 10.9], "optB88-vdW": [0.35, 0.35, 11.0, 11.6, 11.9], "RPBE": [0.21, 0.21, 12.6, 12.8, 13.0], "log10_prefactor": 14.7}]}, {"dose": "H2O", "sum": "MoCp(CO)2* + 8 H2O(g) + 3/2 C2* → Mo(s) + 10 CO(g) + 21/2 H2(g)", "steps": [{"step": "MoCp(CO)2* → Mo(CO)2* + (Cp)*", "note": "Its top is the highest of several saddles.", "rev-vdW-DF2": [0.6, 1.7, -4.0, -1.1, 1.0], "r²SCAN+rVV10": [0.62, 1.82, -5.3, -2.1, 0.1], "optB88-vdW": [0.7, 1.77, -4.7, -1.7, 0.5], "RPBE": [0.88, 2.12, -8.5, -4.8, -2.2], "bonds_at_the_saddle": "Mo–C 2.86 Å", "log10_prefactor": 13.9}, {"step": "(Cp)* → CHCHCHCHCH*", "rev-vdW-DF2": [-0.53, 0.63, 6.7, 7.8, 8.6], "r²SCAN+rVV10": [-0.61, 0.65, 6.6, 7.7, 8.5], "optB88-vdW": [-0.52, 0.66, 6.4, 7.6, 8.4], "RPBE": [-0.46, 0.69, 6.2, 7.4, 8.2], "bonds_at_the_saddle": "C–C 2.00 Å", "log10_prefactor": 13.4}, {"step": "CHCHCHCHCH* → CHCHCCHCH* + H*", "rev-vdW-DF2": [-0.44, 0.43, 10.5, 11.0, 11.4], "r²SCAN+rVV10": [-0.53, 0.4, 10.7, 11.2, 11.6], "optB88-vdW": [-0.42, 0.48, 9.9, 10.5, 11.0], "RPBE": [-0.38, 0.49, 9.8, 10.5, 10.9], "bonds_at_the_saddle": "C–H 1.54 Å", "log10_prefactor": 14.8}, {"step": "CHCHCCHCH* → CHCHCCH* + CH*", "rev-vdW-DF2": [-0.7, 0.56, 7.8, 8.7, 9.4], "r²SCAN+rVV10": [-0.83, 0.51, 8.3, 9.2, 9.8], "optB88-vdW": [-0.64, 0.67, 6.5, 7.7, 8.6], "RPBE": [-0.72, 0.61, 7.2, 8.2, 9.0], "bonds_at_the_saddle": "C–C 1.90 Å", "log10_prefactor": 13.6}, {"step": "Mo(CO)2* → Mo(CO)* + CO*", "rev-vdW-DF2": [0.5, 0.5, 8.6, 9.3, 9.9], "r²SCAN+rVV10": [0.55, 0.55, 8.2, 9.3, 9.9], "optB88-vdW": [0.44, 0.44, 9.0, 9.7, 10.2], "RPBE": [0.39, 0.39, 8.8, 9.6, 10.1], "bonds_at_the_saddle": "Mo–C 3.05 Å", "log10_prefactor": 13.7}, {"step": "CHCHCCH* → C2H2* + CHC*", "rev-vdW-DF2": [-0.95, 0.41, 8.9, 9.6, 10.1], "r²SCAN+rVV10": [-1.09, 0.4, 9.0, 9.7, 10.2], "optB88-vdW": [-0.95, 0.46, 8.4, 9.2, 9.8], "RPBE": [-0.97, 0.46, 8.4, 9.2, 9.8], "bonds_at_the_saddle": "C–C 1.85 Å", "log10_prefactor": 13.2}, {"step": "Mo(CO)* → Mo* + CO*", "rev-vdW-DF2": [0.2, 0.2, 11.1, 11.5, 11.8], "r²SCAN+rVV10": [0.17, 0.2, 10.9, 11.4, 11.7], "optB88-vdW": [0.16, 0.16, 11.9, 12.1, 12.3], "RPBE": [0.12, 0.12, 12.6, 12.9, 13.1], "bonds_at_the_saddle": "Mo–C 2.77 Å", "log10_prefactor": 13.3}, {"step": "C2H2* → CHC* + H*", "values": "as above"}, {"step": "H2O(g) → H2O*", "times": "8", "rev-vdW-DF2": [-0.68, 0.0, 5.3, 5.2, 5.2], "r²SCAN+rVV10": [-0.79, 0.0, 5.3, 5.2, 5.2], "optB88-vdW": [-0.69, 0.0, 5.3, 5.2, 5.2], "RPBE": [-0.29, 0.0, 5.3, 5.2, 5.2]}, {"step": "CHC* → C2* + H*", "times": "2", "values": "as above"}, {"step": "H2O* → OH* + H*", "times": "8", "rev-vdW-DF2": [-1.43, 0.37, 9.9, 10.3, 10.5], "r²SCAN+rVV10": [-1.58, 0.37, 9.9, 10.3, 10.5], "optB88-vdW": [-1.45, 0.4, 9.5, 10.0, 10.3], "RPBE": [-1.17, 0.54, 8.1, 8.8, 9.3], "bonds_at_the_saddle": "O–H 1.19 Å", "log10_prefactor": 13.5}, {"step": "CH* → C* + H*", "values": "as above"}, {"step": "OH* → H* + O*", "times": "8", "rev-vdW-DF2": [-1.12, 0.65, 8.0, 8.9, 9.6], "r²SCAN+rVV10": [-1.17, 0.69, 7.6, 8.6, 9.3], "optB88-vdW": [-1.12, 0.7, 7.4, 8.5, 9.2], "RPBE": [-1.11, 0.64, 8.1, 9.0, 9.7], "bonds_at_the_saddle": "O–H 1.16 Å", "log10_prefactor": 14.6}, {"step": "C2* + O* → CCO*", "times": "7/2", "rev-vdW-DF2": [2.17, 2.7, -15.2, -10.2, -6.7], "r²SCAN+rVV10": [2.36, 2.87, -17.0, -11.7, -8.0], "optB88-vdW": [2.22, 2.74, -15.7, -10.6, -7.0], "RPBE": [1.98, 2.7, -15.2, -10.2, -6.7], "bonds_at_the_saddle": "C–O 1.58 Å", "log10_prefactor": 13.5}, {"step": "CCO* → CO* + C*", "times": "7/2", "rev-vdW-DF2": [-0.3, 0.84, 4.9, 6.4, 7.5], "r²SCAN+rVV10": [-0.37, 0.89, 4.4, 6.1, 7.2], "optB88-vdW": [-0.3, 0.79, 5.4, 6.9, 7.9], "RPBE": [-0.23, 0.64, 7.0, 8.2, 9.1], "bonds_at_the_saddle": "C–C 1.78 Å", "log10_prefactor": 13.9}, {"step": "C* + O* → CO*", "times": "9/2", "rev-vdW-DF2": [1.73, 2.56, -13.8, -9.0, -5.7], "r²SCAN+rVV10": [1.88, 2.79, -16.1, -11.0, -7.4], "optB88-vdW": [1.71, 2.54, -13.5, -8.8, -5.5], "RPBE": [1.4, 2.42, -12.3, -7.8, -4.7], "bonds_at_the_saddle": "C–O 1.88 Å", "log10_prefactor": 13.5}, {"step": "CO* → CO(g)", "times": "10", "rev-vdW-DF2": [1.97, 1.97, -4.7, -1.1, 1.4], "r²SCAN+rVV10": [2.17, 2.17, -6.7, -2.8, -0.1], "optB88-vdW": [1.91, 1.91, -4.0, -0.5, 1.8], "RPBE": [1.45, 1.45, 0.9, 3.5, 5.3], "log10_prefactor": 16.2}, {"step": "2 H* → H2*, with no saddle by assumption", "times": "21/2", "values": "as above"}, {"step": "H2* → H2(g)", "times": "21/2", "values": "as above"}, {"step": "Mo* → Mo(s)", "reaction_energy_eV": {"rev-vdW-DF2": -1.12, "r²SCAN+rVV10": -1.18, "optB88-vdW": -1.03, "RPBE": -0.99}}]}]}, "competing_reactions": {"fastest_steps_of_each_reactant_and_ligand": {"Mo(CH2CHCH2)Cp(CO)2*": [{"step": "Mo(CH2CHCH2)Cp(CO)2* → MoCp(CO)2* + CH2CHCH2*", "values": "as above"}, {"step": "Mo(CH2CHCH2)Cp(CO)2* → Mo(CH2CHCH)Cp(CO)2* + H*", "rev-vdW-DF2": [-1.14, 0.46, 9.8, 10.5, 11.0], "r²SCAN+rVV10": [-1.17, 0.46, 9.8, 10.5, 10.9], "optB88-vdW": [-1.14, 0.51, 9.3, 10.1, 10.6], "RPBE": [-1.17, 0.54, 9.0, 9.8, 10.4], "bonds_at_the_saddle": "C–H 1.59 Å", "log10_prefactor": 14.5}, {"step": "Mo(CH2CHCH2)Cp(CO)2* → Mo(CH2CHCH2)Cp(CO)* + CO*", "rev-vdW-DF2": [-0.02, 0.38, 8.9, 9.7, 10.2], "r²SCAN+rVV10": [-0.06, 0.42, 8.5, 9.3, 9.9], "optB88-vdW": [-0.1, 0.35, 9.3, 9.9, 10.4], "RPBE": [-0.27, 0.4, 8.7, 9.5, 10.0], "bonds_at_the_saddle": "Mo–C 2.74 Å", "log10_prefactor": 13.0}, {"step": "Mo(CH2CHCH2)Cp(CO)2* → Mo(CH2CHCH2)Cp(CO)2(g)", "rev-vdW-DF2": [5.17, 5.17, -35.8, -26.0, -19.1], "r²SCAN+rVV10": [5.74, 5.74, -41.9, -31.0, -23.4], "optB88-vdW": [4.85, 4.85, -32.4, -23.2, -16.7], "RPBE": [2.33, 2.33, -5.5, -1.0, 2.2], "log10_prefactor": 19.5}], "H2O*": [{"step": "H2O* + O* → 2 OH*", "rev-vdW-DF2": [-0.32, 0.23, 10.3, 10.5, 10.6], "r²SCAN+rVV10": [-0.41, 0.2, 10.6, 10.8, 10.9], "optB88-vdW": [-0.34, 0.25, 10.1, 10.3, 10.5], "RPBE": [-0.06, 0.45, 7.9, 8.5, 9.0], "bonds_at_the_saddle": "O–H 1.19 Å, H–O 1.23 Å", "log10_prefactor": 12.5}, {"step": "H2O* → OH* + H*", "values": "as above"}, {"step": "H2O* → H2O(g)", "rev-vdW-DF2": [0.68, 0.68, 8.4, 9.4, 10.2], "r²SCAN+rVV10": [0.79, 0.79, 7.2, 8.5, 9.3], "optB88-vdW": [0.69, 0.69, 8.3, 9.4, 10.1], "RPBE": [0.29, 0.29, 12.5, 12.9, 13.1], "log10_prefactor": 15.4}], "CH2CHCH2*": [{"step": "CH2CHCH2* → CH2CHCH* + H*", "values": "as above"}], "(Cp)*": [{"step": "(Cp)* → CHCHCHCHCH*", "values": "as above"}, {"step": "(Cp)* → cyclo[CCHCHCHCH]* + H*", "rev-vdW-DF2": [-0.31, 0.75, 6.2, 7.3, 8.2], "r²SCAN+rVV10": [-0.41, 0.75, 6.2, 7.4, 8.2], "optB88-vdW": [-0.29, 0.8, 5.7, 6.9, 7.8], "RPBE": [-0.27, 0.78, 5.9, 7.1, 8.0], "bonds_at_the_saddle": "C–H 1.51 Å", "log10_prefactor": 14.0}], "CO*": [{"step": "CO* → C* + O*", "rev-vdW-DF2": [-1.73, 0.83, 3.9, 5.4, 6.4], "r²SCAN+rVV10": [-1.88, 0.9, 3.1, 4.7, 5.8], "optB88-vdW": [-1.71, 0.82, 4.0, 5.4, 6.4], "RPBE": [-1.4, 1.03, 1.8, 3.6, 4.9], "bonds_at_the_saddle": "C–O 1.88 Å", "log10_prefactor": 12.7}, {"step": "CO* → CO(g)", "values": "as above"}]}, "the_precursor_alone": {"about": "One dose and purge of the precursor on the clean face at 400 °C, in rev-vdW-DF2's simulation.", "gases_given_off_less_taken_up_per_nm2": {"H2(g)": 4.1, "Mo(CH2CHCH2)Cp(CO)2(g)": -1.6}, "left_on_each_nm2": {"C2*": 2.4, "MoCp(CO)2*": 1.5, "C*": 0.51, "O*": 0.16}, "one_of_its_routes": "Mo(CH2CHCH2)Cp(CO)2(g) → MoCp(CO)2* + 5/2 H2(g) + 3/2 C2*", "steps": [{"step": "Mo(CH2CHCH2)Cp(CO)2(g) → Mo(CH2CHCH2)Cp(CO)2*", "values": "as above"}, {"step": "Mo(CH2CHCH2)Cp(CO)2* → MoCp(CO)2* + CH2CHCH2*", "values": "as above"}, {"step": "CH2CHCH2* → CH2CHCH* + H*", "values": "as above"}, {"step": "CH2CHCH* → CHCHCH* + H*", "values": "as above"}, {"step": "CHCHCH* → C2H2* + CH*", "values": "as above"}, {"step": "C2H2* → CHC* + H*", "values": "as above"}, {"step": "CHC* → C2* + H*", "values": "as above"}, {"step": "CH* → C* + H*", "values": "as above"}, {"step": "2 C* → C2*", "times": "1/2", "values": "as above"}, {"step": "2 H* → H2*, with no saddle by assumption", "times": "5/2", "values": "as above"}, {"step": "H2* → H2(g)", "times": "5/2", "values": "as above"}]}, "by_thermodynamics": {"about": "Each reactant's most favourable overall reaction by itself or with the film, whatever its rate, among the calculated solids and this network's gases, by rev-vdW-DF2's free energy at 300 °C.", "Mo(CH2CHCH2)Cp(CO)2": {"reaction": "20 Mo(s) + Mo(CH2CHCH2)Cp(CO)2(g) → 10 Mo2C(s) + MoO2(s) + 5 H2(g)", "electronic energy, and free energy at 200, 300 and 400 °C with each gas at 1 bar, in eV": {"rev-vdW-DF2": [-9.21, -12.23, -12.58, -12.96], "r²SCAN+rVV10": [-8.45, -11.48, -11.83, -12.21], "optB88-vdW": [-8.87, -11.89, -12.24, -12.62], "RPBE": [-5.31, -8.34, -8.69, -9.06]}, "agreement": "The functionals agree on the sign at 300 °C, where they differ by up to 3.89 eV, or 34% of its mean size."}, "H2O": {"reaction": "1/2 Mo(s) + H2O(g) → 1/2 MoO2(s) + H2(g)", "electronic energy, and free energy at 200, 300 and 400 °C with each gas at 1 bar, in eV": {"rev-vdW-DF2": [-0.71, -0.67, -0.63, -0.59], "r²SCAN+rVV10": [-0.76, -0.72, -0.67, -0.63], "optB88-vdW": [-0.9, -0.86, -0.81, -0.77], "RPBE": [-0.23, -0.19, -0.15, -0.11]}, "agreement": "The functionals agree on the sign at 300 °C, where they differ by up to 0.66 eV, or 117% of its mean size."}}, "decomposition_in_the_gas": {"method": "Single points in Gaussian bases in our DFT code, on PBE0-D3(BJ) structures, for the single steps that a search with the learned potential OrbMol-v2 found likeliest. Saddles have transition-state theory's rates, and bonds that break without one a ceiling, from rejoining at every collision. The rates are for 10 Pa of the vapour in 100 Pa of N2, and are forward ones alone, so less is lost where the products rejoin. Surfaces, chains and routes of several steps aren't counted, and can be far faster. Against 5 measured rates of silanes' and aluminium alkyls' eliminations at high pressure, the rates were off by a mean factor of 18.1 in ωB97M-V, 19.8 in PBE0-D3(BJ) and 86.0 in r²SCAN-D4. As free-energy barriers, in ωB97M-V, 8 differences between them of over 0.2 eV (0.68 on average) were 29% off, and 100% had the right sign. So ωB97M-V missed our pass mark (tenfold, with differences under 50% off and 85% right in sign). No transition metal's rate was checked, nor the slowing at low pressure. These rates aren't in the simulation.", "Mo(CH2CHCH2)Cp(CO)2": {"fastest_at_400_°C": "Mo(CH2CHCH2)Cp(CO)2 → Mo(CH2CHCH2)Cp(CO) + CO", "log10 of a ceiling on the calculated channels' forward rate per second at 200, 300 and 400 °C": {"ωB97M-V": [-2.1, 1.5, 4.0], "PBE0-D3(BJ)": [-6.0, -1.7, 1.3], "r²SCAN-D4": [-6.8, -2.4, 0.7], "ωB97M(2)": [-4.1, -0.2, 2.6], "CCSD(T)": [-3.4, 0.4, 3.1]}}, "H2O": {"fastest_at_400_°C": "H2O → OH + H", "log10 of a ceiling on the calculated channels' forward rate per second at 200, 300 and 400 °C": {"ωB97M-V": [-45.4, -36.0, -29.4], "PBE0-D3(BJ)": [-44.1, -35.0, -28.5], "r²SCAN-D4": [-44.1, -34.9, -28.5], "ωB97M(2)": [-45.7, -36.3, -29.6], "CCSD(T)": [-45.7, -36.3, -29.6]}}}}, "simulated_growth": {"about": "Simulated every 25 °C. Growth is the metal's atoms a nm² in the last cycle, and counts from 0.15. It's unlimited, as in chemical vapour deposition, if it's over 30 or if a dose of the precursor by itself still deposits over a quarter as much after 200 to 1,900 s of it, on the shared steps, which lack any traps or routes that this cycle's add. That deposit may then still be changing, by tenfold or more. What one reactant deposits otherwise is named at about that share, and etching is a net loss of the metal. Such rates assume an endless supply of gas. Self-limited growth needn't be saturated, since the cycle may clear the residues that stop a reactant by itself. A window is where growth is self-limited, the metal's share of the deposit is within 9 at.% of the film's, the precursor doesn't go on depositing with its residues, and no foreign solid is named. One is named only if it's favoured at the end of every dose (in unlimited growth, of the precursor's), among the elements and the incomplete set of compounds, nearly all binary, that were calculated. The face also has to hold over one atom a nm² of each of its foreign elements, even if only in whole ligands, so a solid may be favoured within a window too. Of several, the one that gains most for each of its atoms is named, though another may be more stable. All four functionals put every checked deposition from a halide, a carbonyl or RuO4 too far uphill, by about half of its enthalpy's mean size, so a lack of growth, or etching, may be false even where they agree.", "doubt": "As the precursor lands, a ligand already lets go of much of its hold on the metal, so its binding includes that, and its first barriers aren't those of the whole molecule. Whether a search finds such a form is partly chance, and can make similar precursors' binding differ by over 2 eV. The precursor's carbon has no sink in the model's main runs, so any that stays shuts the face, and limits the growth by assumption. A lack of deposition by the precursor alone, or a window's upper end, is therefore no sign that it's stable. In the other limit, if its carbon can also become graphite with no barrier, which may be too easy, the precursor alone first goes on depositing at 525 °C in rev-vdW-DF2. Only bare C atoms and chains become graphite, so any other fragments can jam the face, and delay that by over 100 K. Near or below the simulated amounts of O*, DFT's layers rebuild the face or react, so their saturation is unsure, and a real face may go on reacting.", "rev-vdW-DF2": {"outcomes": {"50 to 300 °C": "no growth of Mo, with solid C favoured", "325 °C": "no growth of Mo, with solid MoC favoured", "350 to 375 °C": "self-limited growth, with solid MoC favoured", "400 to 425 °C": "self-limited growth, with solid Mo2C favoured", "450 to 650 °C": "self-limited growth"}, "°C": [100, 150, 200, 250, 300, 350, 400], "Mo in a cycle": [0, 0, 0, 0, 0, 0.19, 0.78], "Mo from the precursor alone, with no sink for its carbon": [0, 0, 0, 0, 0, 0, 0], "Mo from the precursor alone, if its residues can form solids, and its carbon graphite, with no barrier": [0, 0, 0, 0, 0, 0, 0], "C left in broken ligands by its first dose": [4.9, 4.8, 4.7, 4.7, 4.8, 4.8, 5.2], "at_325_°C_where_the_cycles_give_no_growth": {"left_on_each_nm2": {"O*": 14, "C2*": 5.6, "C*": 1.1, "MoCp(CO)2*": 0.24}, "most_limiting_step": "C2* + O* → CCO*, in the dose and purge of H2O. Its barrier on the bare face is 2.70 eV. Made ten times faster both ways, it raises the growth a few cycles later from 0.068 to 0.22, the most of 29 tried that pile up no residue. Over the last 20 of 200 more cycles the mean growth is 0.22 with that haste, and 0.068 without."}}, "r²SCAN+rVV10": {"outcomes": {"50 to 325 °C": "no growth of Mo, with solid C favoured", "350 °C": "no growth of Mo, with solid MoC favoured", "375 to 425 °C": "self-limited growth, with solid MoC favoured", "450 °C": "self-limited growth, with solid Mo2C favoured", "475 to 650 °C": "self-limited growth"}, "°C": [100, 150, 200, 250, 300, 350, 400], "Mo in a cycle": [0, 0, 0, 0, 0, 0.068, 0.38], "Mo from the precursor alone, with no sink for its carbon": [0, 0, 0, 0, 0, 0, 0], "Mo from the precursor alone, if its residues can form solids, and its carbon graphite, with no barrier": [0, 0, 0, 0, 0, 0, 0], "C left in broken ligands by its first dose": [4.9, 4.8, 4.7, 4.7, 4.7, 4.8, 4.9], "at_350_°C_where_the_cycles_give_no_growth": {"left_on_each_nm2": {"O*": 14, "C2*": 6.2, "C*": 0.64, "MoCp(CO)2*": 0.093}, "most_limiting_step": "C2* + O* → CCO*, in the dose and purge of H2O. Its barrier on the bare face is 2.87 eV. Made ten times faster both ways, it raises the growth a few cycles later from 0.068 to 0.22, the most of 28 tried that pile up no residue. Over the last 20 of 200 more cycles the mean growth is 0.22 with that haste, and 0.068 without."}}, "optB88-vdW": {"outcomes": {"50 to 325 °C": "no growth of Mo, with solid C favoured", "350 °C": "self-limited growth, with solid C favoured", "375 °C": "self-limited growth, with solid MoC favoured", "400 to 425 °C": "self-limited growth, with solid Mo2C favoured", "450 to 650 °C": "self-limited growth"}, "°C": [100, 150, 200, 250, 300, 350, 400], "Mo in a cycle": [0, 0, 0, 0, 0, 0.17, 0.78], "Mo from the precursor alone, with no sink for its carbon": [0, 0, 0, 0, 0, 0, 0], "Mo from the precursor alone, if its residues can form solids, and its carbon graphite, with no barrier": [0, 0, 0, 0, 0, 0, 0], "C left in broken ligands by its first dose": [4.9, 4.7, 4.7, 4.7, 4.8, 4.9, 5.4], "at_325_°C_where_the_cycles_give_no_growth": {"left_on_each_nm2": {"O*": 14, "C2*": 1.9, "MoCp(CO)2*": 1.6, "C*": 0.68}, "most_limiting_step": "H2O* + O* → 2 OH*, in the dose and purge of H2O. Its barrier on the bare face is 0.25 eV. Made ten times faster both ways, it raises the growth a few cycles later from 0.039 to 0.17, the most of 27 tried that pile up no residue. Over the last 20 of 200 more cycles the mean growth is 0.17 with that haste, and 0.039 without."}}, "RPBE": {"outcomes": {"50 to 400 °C": "no growth of Mo, with solid C favoured", "425 to 500 °C": "self-limited growth, with solid Mo2C favoured", "525 to 650 °C": "self-limited growth"}, "°C": [100, 150, 200, 250, 300, 350, 400], "Mo in a cycle": [0, 0, 0, 0, 0, 0.013, 0.11], "Mo from the precursor alone, with no sink for its carbon": [0, 0, 0, 0, 0, 0, 0], "Mo from the precursor alone, if its residues can form solids, and its carbon graphite, with no barrier": [0, 0, 0, 0, 0, 2.4, 21], "C left in broken ligands by its first dose": [4.5, 4.5, 4.5, 4.5, 4.6, 5.3, 8.5], "at_400_°C_where_the_cycles_give_no_growth": {"left_on_each_nm2": {"O*": 14, "C2*": 5.1, "C*": 0.96}, "most_limiting_step": "C* + O* → CO*, in the dose and purge of H2O. Its barrier on the bare face is 2.42 eV. Made ten times faster both ways, it raises the growth a few cycles later from 0.11 to 0.31, the most of 29 tried that pile up no residue. Over the last 20 of 200 more cycles the mean growth is 0.31 with that haste, and 0.11 without."}}, "rev-vdW-DF2, if every adsorbate crowds every other": {"50 to 100 °C": "no growth of Mo, with solid MoC favoured", "125 to 425 °C": "no growth of Mo, with solid C favoured", "450 to 650 °C": "no growth of Mo, with solid MoO2 favoured"}}, "one_simulated_cycle": {"about": "Cycle 8 of rev-vdW-DF2's simulation at 375 °C, on each nm². Only the largest amounts are given.", "doses": [{"dose": "Mo(CH2CHCH2)Cp(CO)2", "gases_given_off_less_taken_up": {"H2(g)": 1.1, "Mo(CH2CHCH2)Cp(CO)2(g)": -0.43}, "left_after_its_purge": {"O*": 14, "C2*": 5.5, "C*": 0.7, "MoCp(CO)2*": 0.43}}, {"dose": "H2O", "gases_given_off_less_taken_up": {"H2(g)": 4.8, "CO(g)": 4.1, "H2O(g)": -3.7, "CO2(g)": 0.24}, "left_after_its_purge": {"O*": 14, "C2*": 4.5, "C*": 1.3}}]}, "simulated_window_up_to_400_°C": {"rev-vdW-DF2": "none", "r²SCAN+rVV10": "none", "optB88-vdW": "none", "RPBE": "none", "agreement": "No functional has one.", "rev-vdW-DF2, if every adsorbate crowds every other": "none", "self-limited growth, without the window's other conditions": {"rev-vdW-DF2": "350 to 400 °C", "r²SCAN+rVV10": "375 to 400 °C", "optB88-vdW": "350 to 400 °C", "RPBE": "none"}}}